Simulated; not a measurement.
{"formula": "Cd2B2O5", "space_group": "P-1", "property": "point defect", "of": {"defect": "interstitial O"}, "method": {"name": "r²SCAN supercell at one k-point, searched from several starting structures in PBEsol, corrected for its size, and set against HSE06's band edges", "program": "VASP 6.6.1, with our DFT code for the band edges and the permittivity, and pydefect 0.10.1 for the correction", "known_error": "This sort of defect wasn't checked systematically, but donors' levels deeper than 0.1 eV were 0.4 eV from measured ones on average, and anion vacancies' 0.6 eV, and localised holes were up to 0.8 eV too deep; formation energies were 0.5 eV off for Schottky and Frenkel pairs, nearly all in halides, and a like calculation of neutral oxygen vacancies was 0.8 eV off."}, "notes": ["Charges from +2 to −2 were calculated, in a supercell of 90 atoms whose images lie 9.5 Å apart. There, at one mean-value k-point, away from Γ, VASP relaxed 16 defect structures with PBEsol, and then, with r²SCAN, the best at each charge that the defect held. A relaxation stops, often at its first step in the second functional, once it is predicted to gain under 4 meV more in the first or 8 meV in the second, and that gain is counted. One that runs out of steps may have up to 50 meV left. The size correction (after Kumagai and Oba) uses a static permittivity of 7.3 to 11.0 by axis.", "The remaining notes are on the crystal's structure and ground state.", "The gap in r²SCAN is typically 20 to 30% too narrow, by our tests."], "values": {"host_band_gap_eV": 4.36, "stable_charges": [1, 0, -1, -2], "transition_levels": [{"charges": "+1/0", "above_valence_band_eV": 0.94, "below_conduction_band_eV": 3.42}, {"charges": "0/-1", "above_valence_band_eV": 1.95, "below_conduction_band_eV": 2.41}, {"charges": "-1/-2", "above_valence_band_eV": 1.96, "below_conduction_band_eV": 2.4, "kind": "hole localised at the defect"}], "formation_energy_with_fermi_level_at_valence_band_top_eV": {"+1": 1.65, "0": 2.59, "-1": 4.54, "-2": 6.49}, "formation_energy_with_fermi_level_in_mid_gap_eV": 2.14, "growth_for_these_energies": {"favours_the_defect": "most", "chemical_potentials_from_elements_at_0_K_eV": {"O": -1.1}, "in_equilibrium_with": ["O₂ gas at 1000 K and 1 bar"]}, "opposite_growth": {"chemical_potentials_from_elements_at_0_K_eV": {"O": -2.68}, "in_equilibrium_with": ["elemental Cd", "solid CdB₄O₇ from the Materials Project"], "adds_to_formation_energy_eV": 1.58}, "unpaired_electrons": {"+1": 1, "0": 0, "-1": 1, "-2": 0}, "capture_of_a_carrier": {"charge_before": -1, "captures": "electron", "zero_phonon_line_eV": 2.4, "relaxation_energy_eV": 1.11, "mean_phonon_energy_meV": 79, "huang_rhys_factor": 14.1, "classical_barrier_to_nonradiative_capture_eV": 0.38, "emission_peak_if_radiative_eV": 1.29, "emission_width_at_300_K_eV": 0.73}}, "structure": {"cell": {"a": 3.45, "b": 6.372, "c": 9.965, "alpha": 105.72, "beta": 90.78, "gamma": 91.82}, "sites": [["Cd", "2i", 0.2257, 0.3473, 0.0924], ["Cd", "2i", 0.2495, 0.7764, 0.6255], ["B", "2i", 0.3227, 0.8745, 0.1813], ["B", "2i", 0.3284, 0.3274, 0.656], ["O", "2i", 0.2007, 0.0802, 0.1981], ["O", "2i", 0.2569, 0.2922, 0.5177], ["O", "2i", 0.2713, 0.705, 0.0645], ["O", "2i", 0.2737, 0.524, 0.7495], ["O", "2i", 0.4767, 0.1527, 0.6999]], "relaxed_in": "r²SCAN", "starting_structure": "a measured one from the Crystallography Open Database"}, "ground_state": {"method": "r²SCAN", "program": "our DFT code", "energy_above_hull_meV_per_atom": 0, "magnetic_order": "none"}, "notes_on_the_results": {"notes": ["Aligned by the mean electrostatic potential, HSE06's valence-band top lies 0.82 eV below r²SCAN's, and its conduction-band bottom 0.38 eV above r²SCAN's, whose gap is 3.16 eV with the supercell's settings. Unless it is said below, a deep level stays put while those edges move, so its depth changes by that edge's shift.", "At the level (−1/−2) the hole is localised on a pair of O that were 2.38 Å apart. Its energy is taken from the orbital that it empties, in the distorted cell with that orbital filled, since r²SCAN would spread it out, and moves with the valence-band top from r²SCAN to HSE06.", "At a charge of −2, it has 3 B at 1.53 to 1.61 Å, and one O atom has moved 1.0 Å away from it. At a charge of 0, it has 1 O at 1.48 Å. At a charge of +1, with one unpaired electron and 70% of the atoms' spin on two O, it has 1 O at 1.38 Å. At a charge of −1 the defect has the localised hole. It is shared by two O, which close from 2.38 to 2.23 Å and hold 57% and 27% of its orbital.", "From its element at 0 K, whatever else that would form, it costs 1.10 eV less.", "At a charge of −1 the defect can capture an electron from the conduction-band bottom, which frees 2.40 eV. The atoms then move, by 3.4 amu^½ Å in mass-weighted distance, and give 1.11 eV to phonons, so the emission peaks at 1.29 eV. Of that relaxation, 0.36 eV is the correction for the cell's size, mostly for the ions' polarisation beyond it. The motion and its forces are only those within the cell. By the forces that set off that motion, the phonons' mean energy is 79 meV, and so the Huang–Rhys factor is 14. That makes the band 0.69 eV wide at half its height in the cold, and 0.73 eV at 300 K. The two states' parabolas cross 0.38 eV up, which is the classical barrier to capture without light. Any error in HSE06's gap passes into these energies. Stiff modes rule the phonons' mean energy, so the Huang–Rhys factor is a lower bound. In our tests in GaN, this method's emission peaks were 0.15 to 0.9 eV too low.", "By this method a hole also traps itself in the perfect crystal, by 0.81 eV, so no more than the rest of its depth binds it to the defect.", "O₂ is taken as no richer than at 1000 K and 1 bar, and all else is at 0 K. With the Fermi level less than 1.11 eV below the conduction-band bottom its energy is below zero, so it would form until it had pushed the Fermi level back.", "By this method, the last hole at a charge of +1 is bound hardly more deeply, if at all, than one that traps itself in the perfect crystal, which gains 0.81 eV with its self-interaction avoided. So it may belong or pass to the host, and that charge may not be stable. The charge −1 is stable by only 0.01 eV, which is within this method's error, so it may not be stable at all. Each charge's spin was chosen at a k-point that splits degenerate levels, and in PBEsol unless another came close there, so a higher one may be the true one. Only its likeliest places were calculated, so a lower one may have been missed. Only the nearest neighbours are listed, so longer bonds may be left out. HSE06 often makes so wide a gap too narrow, by a few tenths of an eV or, in the widest, by over 2 eV, so levels may lie further from one edge or both than is given, and one just inside the true gap may be missed. The edges' error also passes into the formation energies of charged states, and of those with a shallow or localised carrier."]}, "run_times": {"this_property": ["Our DFT code, r²SCAN single point (18 atoms, 48 k-points): 14 s on 4 vCPUs (Intel Xeon 6975P-C).", "Our DFT code, HSE06 single point with band energies (18 atoms, 30 k-points, bands at 1 k-point): 91 s on 16 vCPUs (Intel Xeon).", "Our DFT code, r²SCAN single point with band energies (18 atoms, 96 k-points, bands at 4 k-points): 32 s on 4 vCPUs (Intel Xeon 6975P-C).", "Our DFT code, r²SCAN DFPT Γ-point phonons, permittivity and Born charges with their ground state (18 atoms, 48 k-points, further k-points of its own for the field's response): 6 s on one H100 GPU.", "pydefect, finite-size charge corrections, 24 runs: 1 to 5 s each on 4 vCPUs, summing to 66 s.", "Its runs, timed or not, include those on the perfect crystal, and any on an element, but not those behind its hull of competing phases."]}}